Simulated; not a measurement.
{"conductor": "CoSi2 (fluorite)", "boundary": "Σ3 (112)[1-10] symmetric tilt boundary", "disorientation_deg": 60.0, "guest": "Al in place of Si", "series": ["The resistance that guests add to the Σ3 (112)[1-10] symmetric tilt boundary of CoSi2 (fluorite)", "The resistance that Al adds to conductors' grain boundaries"], "method": "Landauer transmission at zero bias between two semi-infinite perfect crystals, from plane-wave PAW DFT in our DFT code, in r²SCAN, PBEsol and LAK (the meta-GGA of Lebeda, Aschebrock and Kümmel), all on one structure. The junction's potential comes from a slab of 135 atoms, with about 15 Å or more of each crystal, k-points that span 38 Å or more, a Gaussian smearing of 0.1 eV and no search for lower electronic states. Each crystal's potential comes from a bulk run of its own. The plane waves fade out smoothly around 510 eV in r²SCAN, 390 eV in PBEsol and 570 eV in LAK. The conductance per area, G, is averaged over the electrons' energies at 300 K, with the atoms at rest, and is summed over 688 inequivalent k-points in r²SCAN, which the program refined. With G₁ and G₂ the perfect crystals' ballistic conductances, the specific resistance is 1/G − (1/G₁ + 1/G₂)/2, a formula that takes the arriving electrons' directions to be randomised. 1 fΩ m² is 10⁻¹⁵ Ω m². Those sizes and methods are of the cell with 2.89 guests per nm². The clean boundary has the same cutoffs, in its own repeat.", "structure_found_by": "The clean boundary is flat, ordered and at 0 K. 869 trials on interatomic potentials, ranked by the learned potential PET-MAD, proposed its forms, at the crystal's own composition. r²SCAN relaxed the best in a periodic bicrystal, whose boundaries are about 12 Å apart, and this is the lowest that ended soundly, or the simplest that ties with it. It was then set between two perfect crystals at r²SCAN's lattice, which were held at the offset of that bicrystal's grains, and r²SCAN relaxed the 19 Å between them again, in a slab with about 7 Å or more of each. At 0.96 guests per nm², a learned potential proposed the guest's sites, r²SCAN relaxed 7 of them, and the lowest sound one was taken. Each denser cell starts from that site in a smaller repeat, with no new search, so it needn't be the lowest form at its coverage, and whether it would form wasn't calculated. Every cell was relaxed as a bicrystal with guests at one of its two boundaries, whose grains could part and slide, and then between perfect crystals as the clean one was. The guests are an ordered array, and not a random one. The dilute guest had no moment over 0.1 μB, so no cell has spin.", "tests": "On 15 ordered grain boundaries in 11 conductors, 25 Å of each crystal in the slab changed the resistance by at most 0.5%. Relaxing a region about 10 Å thicker around each of those boundaries changed its resistance by at most 2%. As a second code, SIESTA with TBtrans repeated 200 of our smaller ordered boundaries in PBEsol, on the same structures and by the same formula. Of those, 95 had a guest, and 183 were drawn at random. It gave no result on 2 more. Our DFT code's whole resistance differed from SIESTA's by a median 1.3%, and by at most 20%. In seven null tests, in which the guest was the host's own atom in a shaken supercell, the resistance came within 1.5% of the clean boundary's, and our margin for a real change is twice that. Without the refined run, what the guests add in the main method moved by a median 0.2% of the clean boundary's resistance, and by at most 3%, in 51 cells of 19 cases. A null test at copper's coherent twin was then 3.6% off, so without that run the margin is 7% at a boundary that reflects under a tenth.", "lab_check": "We found no usable measurement of what a known amount of an impurity adds to a boundary's resistance. On elemental metals' clean boundaries this method missed its lab check, as in earlier studies, since real polycrystals resisted up to several times as much.", "the_dilute_site": {"about": "In r²SCAN, PBEsol and RPBE, on r²SCAN's structures, scaled to each method's lattice, at a fixed length and at 0 K. A negative energy favours the boundary over the guest's lowest such site in the bulk. In 20 tests, twice the area moved such an energy by about 0.04 eV on average (3 to 6% of the mean size), and by 0.2 eV at most. The lab check above isn't of these energies.", "sort": "in place of Si", "distance_from_the_boundary's_plane_A": 1.25, "segregation_energy_eV": {"r²SCAN": -0.58, "PBEsol": -0.49, "RPBE": -0.47}}, "by_coverage": [{"guests_per_nm2": 0.96, "guests'_spacing_along_their_rows_and_between_those_A": [9.2, 11.3], "doubts": ["Some of these results are doubtful; see the notes after them."], "results": {"r²SCAN": {"specific_resistance_fOhm_m2": 1.78, "conductance_per_fOhm_m2": 0.3313, "perfect_crystal's_ballistic_conductance_per_fOhm_m2": 0.811, "percent_of_channels_reflected": 59.1, "program's_estimate_of_the_k_sum's_error_in_the_conductance_percent": 0.6}, "PBEsol": {"specific_resistance_fOhm_m2": 1.67, "conductance_per_fOhm_m2": 0.345, "perfect_crystal's_ballistic_conductance_per_fOhm_m2": 0.817, "percent_of_channels_reflected": 57.8, "program's_estimate_of_the_k_sum's_error_in_the_conductance_percent": 0.7}, "LAK": {"specific_resistance_fOhm_m2": 1.89, "conductance_per_fOhm_m2": 0.3197, "perfect_crystal's_ballistic_conductance_per_fOhm_m2": 0.806, "percent_of_channels_reflected": 60.3, "program's_estimate_of_the_k_sum's_error_in_the_conductance_percent": 0.6}}, "clean_boundary's_specific_resistance_fOhm_m2": {"r²SCAN": 1.71, "PBEsol": 1.6, "LAK": 1.8}, "added_resistance_fOhm_m2": {"r²SCAN": 0.08, "PBEsol": 0.07, "LAK": 0.08}, "added_as_percent_of_the_clean": {"r²SCAN": 5, "PBEsol": 4, "LAK": 5}, "agreement": "All 3 methods with a value have it raise the resistance, by 4% to 5%.", "in_r²SCAN": {"guest's_neighbours_within_1.25_times_its_shortest_bonds_A": {"Co": [2.34, 2.46, 2.5, 2.5, 2.83], "Si": [2.49, 2.59, 2.59, 2.62, 2.62, 2.73]}, "widening_over_the_clean_boundary_A": 0.01, "grains'_slide_from_the_start_A": 0.04, "largest_change_in_a_distance_under_3.5_A_from_the_start_A": 0.03, "guest's_Bader_charge_e": 2.19}, "notes_on_the_results": {"doubts": ["In r²SCAN and PBEsol and LAK this cell or the clean one lacks the second, refined self-consistent run, so their difference is less sure."]}}, {"guests_per_nm2": 2.89, "guests'_spacing_along_their_rows_and_between_those_A": [3.8, 9.2], "doubts": ["Some of these results are doubtful; see the notes after them."], "results": {"r²SCAN": {"specific_resistance_fOhm_m2": 1.86, "conductance_per_fOhm_m2": 0.323, "perfect_crystal's_ballistic_conductance_per_fOhm_m2": 0.811, "percent_of_channels_reflected": 60.2, "program's_estimate_of_the_k_sum's_error_in_the_conductance_percent": 0.7}, "PBEsol": {"specific_resistance_fOhm_m2": 1.75, "conductance_per_fOhm_m2": 0.3364, "perfect_crystal's_ballistic_conductance_per_fOhm_m2": 0.818, "percent_of_channels_reflected": 58.9, "program's_estimate_of_the_k_sum's_error_in_the_conductance_percent": 0.8}, "LAK": {"specific_resistance_fOhm_m2": 1.98, "conductance_per_fOhm_m2": 0.3108, "perfect_crystal's_ballistic_conductance_per_fOhm_m2": 0.807, "percent_of_channels_reflected": 61.5, "program's_estimate_of_the_k_sum's_error_in_the_conductance_percent": 0.7}}, "clean_boundary's_specific_resistance_fOhm_m2": {"r²SCAN": 1.71, "PBEsol": 1.6, "LAK": 1.8}, "added_resistance_fOhm_m2": {"r²SCAN": 0.16, "PBEsol": 0.15, "LAK": 0.18}, "added_as_percent_of_the_clean": {"r²SCAN": 9, "PBEsol": 9, "LAK": 10}, "agreement": "All 3 methods with a value have it raise the resistance, by 9% to 10%.", "in_r²SCAN": {"guest's_neighbours_within_1.25_times_its_shortest_bonds_A": {"Co": [2.35, 2.46, 2.5, 2.5, 2.82], "Si": [2.52, 2.57, 2.57, 2.62, 2.62, 2.74]}, "widening_over_the_clean_boundary_A": 0.02, "grains'_slide_from_the_start_A": 0.13, "largest_change_in_a_distance_under_3.5_A_from_the_start_A": 0.1, "guest's_Bader_charge_e": 2.18}, "notes_on_the_results": {"doubts": ["In r²SCAN and PBEsol and LAK this cell or the clean one lacks the second, refined self-consistent run, so their difference is less sure."]}}], "the_boundary": {"about": "In r²SCAN, for the clean boundary in the periodic bicrystal. A bond joins unlike atoms within 2.88 Å. An atom is disturbed if its neighbours lie, as a root mean square, over a tenth of the shortest bond from their places in either grain.", "lattice_constants_A": [5.316, 5.316, 5.316], "energy_J_m2": 0.712, "excess_volume_A3_per_A2": 0.14, "repeat's_area_A2": 34.6, "the_boundary's_plane_is": "no mirror or glide plane", "disturbed_atoms_per_nm2": 43.3, "net_bonds_missing_per_nm2": 2.9, "shortest_distances_A": {"bicrystal": {"Co–Co": 2.41, "Co–Si": 2.22, "Si–Si": 2.42}, "bulk": {"Co–Co": 3.76, "Co–Si": 2.3, "Si–Si": 2.66}}}, "structure_at_2.89_guests_per_nm2": {"guest's_place_among_the_atoms_between_counted_from_0": 22, "repeat_in_the_plane_A": [[3.7587, 0.0, 0.0], [0.0, 9.2068, 0.0]], "lower_crystal": {"fills_the_heights_below_A": 2.689, "vectors_A": [[-3.7587, 0.0, 0.0], [0.0, -9.2068, 0.0], [1.8793, -3.0689, 1.085]], "atoms_A": [["Co", 2.82, -1.193, -0.023], ["Si", 2.82, -0.426, 2.147], ["Si", 2.82, 1.108, 6.487]]}, "atoms_between_A": [["Si", 0.941, 1.098, 3.214], ["Si", 0.941, 5.703, 3.243], ["Co", 0.941, 8.005, 3.234], ["Si", 2.82, 7.236, 4.327], ["Si", 2.82, 2.636, 4.312], ["Co", 2.82, 4.931, 4.32], ["Si", 0.94, 4.17, 5.405], ["Si", 0.94, 8.753, 5.411], ["Co", 0.94, 1.853, 5.379], ["Si", 2.82, 1.082, 6.444], ["Si", 2.82, 5.689, 6.489], ["Co", 2.82, 7.985, 6.519], ["Si", 0.94, 2.655, 7.533], ["Co", 0.94, 4.955, 7.593], ["Si", 0.94, 7.247, 7.629], ["Co", 2.82, 1.862, 8.573], ["Si", 2.82, 8.77, 8.656], ["Si", 2.82, 4.159, 8.686], ["Si", 0.94, 1.113, 9.619], ["Si", 0.94, 5.645, 9.753], ["Co", 0.94, 8.05, 9.877], ["Si", 2.82, 7.16, 10.71], ["Al", 2.819, 2.467, 10.839], ["Co", 2.82, 4.925, 10.885], ["Si", 0.94, 3.872, 11.895], ["Co", 0.94, 1.283, 11.985], ["Si", 0.94, 8.189, 12.128], ["Si", 2.819, 6.383, 13.039], ["Co", 2.819, 4.08, 13.158], ["Si", 2.819, 1.756, 13.26], ["Co", 0.94, 7.182, 14.105], ["Si", 0.94, 0.311, 14.223], ["Si", 0.94, 4.857, 14.272], ["Si", 2.819, 7.912, 15.289], ["Si", 2.819, 3.335, 15.309], ["Co", 2.819, 1.002, 15.348], ["Si", 0.94, 6.417, 16.344], ["Co", 0.94, 4.1, 16.412], ["Si", 0.94, 1.793, 16.431], ["Co", 2.819, 7.154, 17.452], ["Si", 2.819, 4.859, 17.493], ["Si", 2.819, 0.252, 17.505], ["Si", 0.94, 7.92, 18.552], ["Si", 0.94, 3.324, 18.582], ["Co", 0.94, 1.015, 18.589], ["Si", 2.819, 1.801, 19.656], ["Si", 2.819, 6.406, 19.647], ["Co", 2.819, 4.101, 19.661], ["Si", 0.94, 4.873, 20.736], ["Si", 0.94, 0.266, 20.759], ["Co", 0.94, 7.175, 20.736]], "upper_crystal": {"fills_the_heights_above_A": 21.285, "vectors_A": [[3.7587, 0.0, 0.0], [0.0, 9.2068, 0.0], [-1.8793, 3.0689, 1.085]], "atoms_A": [["Co", 0.94, 10.25, 12.062], ["Si", 0.94, 9.482, 14.232], ["Si", 0.94, 7.948, 18.572]]}}, "run_times": ["r²SCAN relaxation between two leads, in our DFT code (87 atoms): 24 s on one H200.", "r²SCAN relaxation of a bicrystal and its third vector, in our DFT code (198 atoms): 159 s on 32 vCPUs (AMD EPYC 9755).", "r²SCAN relaxation of a bicrystal and its third vector, in our DFT code (198 atoms): 11 s on one H100.", "r²SCAN relaxation between two leads, in our DFT code, 2 runs (87 to 261 atoms): 12 to 24 s each on one H100.", "r²SCAN transmission in our DFT code, 3 runs (135 to 405 atoms): 70 to 424 s each on one H100.", "PBEsol transmission in our DFT code, 2 runs (135 to 405 atoms): 82 to 321 s each on one H100.", "LAK transmission in our DFT code, 3 runs (135 to 405 atoms): 63 to 559 s each on one H100.", "PBEsol transmission in our DFT code (135 atoms): 467 s on 32 vCPUs (AMD EPYC).", "r²SCAN relaxation of a bicrystal and its third vector, in our DFT code, 2 runs (66 atoms): 37 to 264 s each on 16 vCPUs (AMD EPYC, Intel Xeon)."]}